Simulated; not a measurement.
{"formula": "C2HCuN4O2", "space_group": "P2_12_12_1", "property": "electric field gradients and quadrupole couplings", "method": {"name": "r²SCAN+rVV10", "program": "dft", "known_error": "In our tests on 74 crystals, 83 quadrupole couplings of various elements lay typically 10% from the measured ones, and within 25% four times in five, though small ones can be far off."}, "notes": ["The gradients are for atoms at rest. Vzz is the tensor's principal value of largest size. A coupling is the size of eQVzz/h, for the isotope's tabulated quadrupole moment Q (Stone, IAEA, INDC(NDS)-0833, 2021). A site's number counts its element's sites in the structure's order.", "Our tests had no ²H, and no ¹⁴N in a molecule. Where water or a CH₃, NH₃ or NH₄ group turns, a measured coupling is an average, and can be far smaller.", "The remaining notes are on the crystal's structure and ground state.", "r²SCAN+rVV10 puts Cu's and Ag's filled d levels too high, so such a compound's gap is typically 0.6 to 1.1 eV too narrow, and can close."], "caution": "Some of these results are doubtful; see the notes after them.", "values": {"sites": {"Cu": {"Vzz_1e21_V_per_m2": 11.8, "asymmetry": 0.07, "Vzz_axis": "at 88° to its shortest bond (to N)", "isotope": "63Cu", "quadrupole_coupling_size_MHz": 62.7, "highest_NQR_line_MHz": 31.4}, "C1": {"Vzz_1e21_V_per_m2": -2.25, "asymmetry": 0.39}, "C2": {"Vzz_1e21_V_per_m2": 1.44, "asymmetry": 0.72}, "O1": {"Vzz_1e21_V_per_m2": -20.8, "asymmetry": 0.89, "isotope": "17O", "quadrupole_coupling_size_MHz": 12.9, "highest_NQR_line_MHz": 3.47}, "O2": {"Vzz_1e21_V_per_m2": -21.1, "asymmetry": 0.85, "isotope": "17O", "quadrupole_coupling_size_MHz": 13.1, "highest_NQR_line_MHz": 3.54}, "N1": {"Vzz_1e21_V_per_m2": 1.76, "asymmetry": 0.41, "isotope": "14N", "quadrupole_coupling_size_MHz": 0.868, "highest_NQR_line_MHz": 0.739}, "N2": {"Vzz_1e21_V_per_m2": 6.56, "asymmetry": 0.91, "isotope": "14N", "quadrupole_coupling_size_MHz": 3.24, "highest_NQR_line_MHz": 3.17}, "N3": {"Vzz_1e21_V_per_m2": -5.01, "asymmetry": 0.42, "isotope": "14N", "quadrupole_coupling_size_MHz": 2.48, "highest_NQR_line_MHz": 2.12}, "N4": {"Vzz_1e21_V_per_m2": 5.99, "asymmetry": 0.85, "isotope": "14N", "quadrupole_coupling_size_MHz": 2.96, "highest_NQR_line_MHz": 2.85}, "H": {"Vzz_1e21_V_per_m2": 2.89, "asymmetry": 0.07, "isotope": "2H", "quadrupole_coupling_size_MHz": 0.2, "highest_NQR_line_MHz": 0.154}}}, "structure": {"cell": {"a": 4.809, "b": 9.229, "c": 10.337}, "sites": [["Cu", "4a", 0.1647, 0.1456, 0.4148], ["C", "4a", 0.0488, 0.3941, 0.2431], ["C", "4a", 0.2192, 1.0009, 0.6661], ["O", "4a", 0.0461, 0.3109, 0.7733], ["O", "4a", 0.1356, 0.4173, 0.9581], ["N", "4a", 0.0003, 0.4042, 0.8572], ["N", "4a", -0.0126, 0.8286, 0.1423], ["N", "4a", 0.1308, 0.0022, 0.2757], ["N", "4a", 0.2004, 0.8968, 0.0826], ["H", "4a", 0.205, 0.3615, 0.1744]], "relaxed_in": "r²SCAN+rVV10", "starting_structure": "a measured one from the Crystallography Open Database"}, "ground_state": {"method": "r²SCAN+rVV10", "program": "dft", "energy_above_hull_meV_per_atom": 504, "magnetic_order": "none"}, "notes_on_the_results": {"notes": ["Among the atoms of Cu, Vzz lies along 4 different directions.", "By Löwdin's projections, Cu's d orbitals hold 9.66 electrons, and dxy + dx²−y² − (dxz + dyz)/2 − dz² is −0.14, with z along the axis of Vzz. These counts move charge from anions to cations, so they compare only between sites with like neighbours, and to about 0.03 electron. A positive imbalance makes Vzz more positive, but uneven p orbitals, which aren't counted, often outweigh it.", "Where the asymmetry is near 1, Vzz's sign and axis say little.", "The remaining notes are on the crystal's structure and ground state.", "Its volume ends 5% smaller than in the measured structure from which it began."]}, "run_times": {"this_property": ["r²SCAN+rVV10 single point with electric field gradients (40 atoms, 84 k-points): 24 s on 16 vCPUs (AMD EPYC).", "r²SCAN+rVV10 single point (40 atoms, 84 k-points): 43 s on 16 vCPUs (AMD EPYC).", "Together these used 18 vCPU-minutes."]}}